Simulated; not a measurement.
{"formula": "C12H18CuN4O4", "space_group": "P2_1", "property": "electric field gradients and quadrupole couplings", "method": {"name": "r²SCAN+rVV10", "program": "dft", "known_error": "In our tests on 74 crystals, none a known magnet or with a U, 83 quadrupole couplings lay typically 10% from the measured ones, but small ones can be far off, and in four salts with nearly degenerate d orbitals Fe's Mössbauer splittings were mostly 1.6 to 3 times too large."}, "notes": ["The gradients are for atoms at rest. Vzz is the tensor's principal value of largest size. A coupling is the size of eQVzz/h, for the isotope's tabulated quadrupole moment Q (Stone, IAEA, INDC(NDS)-0833, 2021). A site's number counts its element's sites in the structure's order.", "The gradients are those of the magnetic state, whose order, uneven filling of the orbitals or slight distortion can give a site a gradient or an asymmetry that the structure's symmetry forbids. Where it makes a site's atoms differ, the largest is given. An NQR line leaves out the hyperfine field of that order, which would split it.", "Our tests had no ²H, and no ¹⁴N in a molecule. Where water or a CH₃, NH₃ or NH₄ group turns, a measured coupling is an average, and can be far smaller.", "The remaining notes are on the crystal's structure and ground state.", "r²SCAN binds monovalent Cu in oxides too weakly against divalent Cu and the metal, by about 0.1 eV for each Cu atom in our test against measurement. So it makes Cu₂O unstable against CuO and Cu, though the real one is stable.", "Without a U, the gap in r²SCAN+rVV10 of a compound with moments on an open d shell can be several times too narrow.", "r²SCAN+rVV10 can choose the wrong magnetic order, or give one to a crystal that really has none."], "caution": "The crystal's structure or ground state is in some doubt; see the notes after the results.", "values": {"sites": {"N1": {"Vzz_1e21_V_per_m2": -7.41, "asymmetry": 0.39, "isotope": "14N", "quadrupole_coupling_size_MHz": 3.66, "highest_NQR_line_MHz": 3.1}, "N2": {"Vzz_1e21_V_per_m2": -6.99, "asymmetry": 0.55, "isotope": "14N", "quadrupole_coupling_size_MHz": 3.46, "highest_NQR_line_MHz": 3.07}, "N3": {"Vzz_1e21_V_per_m2": 5.25, "asymmetry": 0.13, "isotope": "14N", "quadrupole_coupling_size_MHz": 2.6, "highest_NQR_line_MHz": 2.03}, "N4": {"Vzz_1e21_V_per_m2": 5.16, "asymmetry": 0.31, "isotope": "14N", "quadrupole_coupling_size_MHz": 2.55, "highest_NQR_line_MHz": 2.11}, "H1": {"Vzz_1e21_V_per_m2": 3.24, "asymmetry": 0.13, "isotope": "2H", "quadrupole_coupling_size_MHz": 0.224, "highest_NQR_line_MHz": 0.175}, "H2": {"Vzz_1e21_V_per_m2": 2.63, "asymmetry": 0.07, "isotope": "2H", "quadrupole_coupling_size_MHz": 0.182, "highest_NQR_line_MHz": 0.14}, "H3": {"Vzz_1e21_V_per_m2": 2.94, "asymmetry": 0.16, "isotope": "2H", "quadrupole_coupling_size_MHz": 0.203, "highest_NQR_line_MHz": 0.16}, "H4": {"Vzz_1e21_V_per_m2": 2.66, "asymmetry": 0.08, "isotope": "2H", "quadrupole_coupling_size_MHz": 0.184, "highest_NQR_line_MHz": 0.142}, "H5": {"Vzz_1e21_V_per_m2": 2.67, "asymmetry": 0.08, "isotope": "2H", "quadrupole_coupling_size_MHz": 0.184, "highest_NQR_line_MHz": 0.142}, "H6": {"Vzz_1e21_V_per_m2": 2.64, "asymmetry": 0.06, "isotope": "2H", "quadrupole_coupling_size_MHz": 0.182, "highest_NQR_line_MHz": 0.139}, "H7": {"Vzz_1e21_V_per_m2": 2.66, "asymmetry": 0.09, "isotope": "2H", "quadrupole_coupling_size_MHz": 0.184, "highest_NQR_line_MHz": 0.142}, "H8": {"Vzz_1e21_V_per_m2": 2.73, "asymmetry": 0.07, "isotope": "2H", "quadrupole_coupling_size_MHz": 0.189, "highest_NQR_line_MHz": 0.145}, "H9": {"Vzz_1e21_V_per_m2": 2.85, "asymmetry": 0.08, "isotope": "2H", "quadrupole_coupling_size_MHz": 0.197, "highest_NQR_line_MHz": 0.152}, "H10": {"Vzz_1e21_V_per_m2": 3.83, "asymmetry": 0.11, "isotope": "2H", "quadrupole_coupling_size_MHz": 0.265, "highest_NQR_line_MHz": 0.206}, "H11": {"Vzz_1e21_V_per_m2": 2.66, "asymmetry": 0.05, "isotope": "2H", "quadrupole_coupling_size_MHz": 0.184, "highest_NQR_line_MHz": 0.14}, "H12": {"Vzz_1e21_V_per_m2": 3.08, "asymmetry": 0.15, "isotope": "2H", "quadrupole_coupling_size_MHz": 0.213, "highest_NQR_line_MHz": 0.168}, "H13": {"Vzz_1e21_V_per_m2": 2.9, "asymmetry": 0.07, "isotope": "2H", "quadrupole_coupling_size_MHz": 0.2, "highest_NQR_line_MHz": 0.153}, "H14": {"Vzz_1e21_V_per_m2": 3.12, "asymmetry": 0.16, "isotope": "2H", "quadrupole_coupling_size_MHz": 0.216, "highest_NQR_line_MHz": 0.171}, "H15": {"Vzz_1e21_V_per_m2": 2.67, "asymmetry": 0.06, "isotope": "2H", "quadrupole_coupling_size_MHz": 0.185, "highest_NQR_line_MHz": 0.141}, "H16": {"Vzz_1e21_V_per_m2": 2.89, "asymmetry": 0.07, "isotope": "2H", "quadrupole_coupling_size_MHz": 0.2, "highest_NQR_line_MHz": 0.153}, "H17": {"Vzz_1e21_V_per_m2": 2.86, "asymmetry": 0.06, "isotope": "2H", "quadrupole_coupling_size_MHz": 0.197, "highest_NQR_line_MHz": 0.151}, "H18": {"Vzz_1e21_V_per_m2": 3.71, "asymmetry": 0.13, "isotope": "2H", "quadrupole_coupling_size_MHz": 0.256, "highest_NQR_line_MHz": 0.201}, "Cu": {"Vzz_1e21_V_per_m2": -11.1, "asymmetry": 0.21, "Vzz_axis": "at 73° to its shortest bond (to N)", "isotope": "63Cu", "quadrupole_coupling_size_MHz": 59.0, "highest_NQR_line_MHz": 29.7}, "C1": {"Vzz_1e21_V_per_m2": 3.29, "asymmetry": 0.4}, "C2": {"Vzz_1e21_V_per_m2": 2.55, "asymmetry": 0.28}, "C3": {"Vzz_1e21_V_per_m2": 2.71, "asymmetry": 0.29}, "C4": {"Vzz_1e21_V_per_m2": 2.85, "asymmetry": 0.17}, "C5": {"Vzz_1e21_V_per_m2": 3.21, "asymmetry": 0.4}, "C6": {"Vzz_1e21_V_per_m2": 2.97, "asymmetry": 0.33}, "C7": {"Vzz_1e21_V_per_m2": 2.65, "asymmetry": 0.11}, "C8": {"Vzz_1e21_V_per_m2": -2.48, "asymmetry": 0.38}, "C9": {"Vzz_1e21_V_per_m2": 2.77, "asymmetry": 0.08}, "C10": {"Vzz_1e21_V_per_m2": -2.45, "asymmetry": 0.28}, "C11": {"Vzz_1e21_V_per_m2": 2.5, "asymmetry": 0.18}, "C12": {"Vzz_1e21_V_per_m2": 2.47, "asymmetry": 0.17}, "O1": {"Vzz_1e21_V_per_m2": -12.1, "asymmetry": 0.77, "isotope": "17O", "quadrupole_coupling_size_MHz": 7.47, "highest_NQR_line_MHz": 2.05}, "O2": {"Vzz_1e21_V_per_m2": -13.1, "asymmetry": 0.65, "isotope": "17O", "quadrupole_coupling_size_MHz": 8.12, "highest_NQR_line_MHz": 2.28}, "O3": {"Vzz_1e21_V_per_m2": -13.6, "asymmetry": 0.78, "isotope": "17O", "quadrupole_coupling_size_MHz": 8.44, "highest_NQR_line_MHz": 2.31}, "O4": {"Vzz_1e21_V_per_m2": -14.5, "asymmetry": 0.65, "isotope": "17O", "quadrupole_coupling_size_MHz": 8.98, "highest_NQR_line_MHz": 2.52}}}, "structure": {"cell": {"a": 6.645, "b": 10.286, "c": 9.846, "beta": 102.84}, "sites": [["N", "2a", 0.0068, 0, 0.4155], ["N", "2a", 0.0692, 0.6258, 0.8509], ["N", "2a", 0.219, 0.9644, 0.0923], ["N", "2a", 0.2991, 0.8599, 0.3332], ["H", "2a", -0.0062, 0.0742, 0.4819], ["H", "2a", 0.0497, 0.3226, 0.4865], ["H", "2a", 0.0477, 0.7239, 0.8584], ["H", "2a", 0.1131, 0.6478, 0.0697], ["H", "2a", 0.173, 0.9086, 0.5965], ["H", "2a", 0.1935, 0.3994, 0.7439], ["H", "2a", 0.2562, 0.5213, 0.0188], ["H", "2a", 0.2407, 0.6924, 0.7114], ["H", "2a", 0.2256, 0.0916, 0.8076], ["H", "2a", 0.3023, 0.5203, 0.3686], ["H", "2a", 0.3197, 0.4752, 0.6247], ["H", "2a", 0.191, 0.4326, 0.2463], ["H", "2a", 0.2904, 0.2041, 0.0371], ["H", "2a", 0.3555, 0.2775, 0.3608], ["H", "2a", 0.387, 0.5976, 0.8469], ["H", "2a", 0.4146, 0.1585, 0.6297], ["H", "2a", 0.446, 0.8774, 0.9087], ["H", "2a", 0.5111, 0.1689, 0.4272], ["Cu", "2a", 0.1721, 0.0259, 0.2677], ["C", "2a", 0.0558, 0.9714, 0.9874], ["C", "2a", 0.0794, 0.8809, 0.4944], ["C", "2a", 0.1061, 0.5699, 0.9928], ["C", "2a", 0.1968, 0.487, 0.6816], ["C", "2a", 0.2135, 0.7963, 0.4222], ["C", "2a", 0.2367, 0.6059, 0.775], ["C", "2a", 0.3401, 0.1683, 0.8313], ["C", "2a", 0.3662, 0.8649, 0.1079], ["C", "2a", 0.3756, 0.2314, 0.9596], ["C", "2a", 0.4066, 0.8039, 0.2403], ["C", "2a", 0.4484, 0.2042, 0.7311], ["C", "2a", 0.4758, 0.8289, 0.009], ["O", "2a", 0.0234, 0.9049, 0.8774], ["O", "2a", 0.2338, 0.6773, 0.4537], ["O", "2a", 0.3144, 0.4375, 0.3235], ["O", "2a", 0.3736, 0.1824, 0.3691]], "relaxed_in": "r²SCAN+rVV10", "starting_structure": "a measured one from the Crystallography Open Database"}, "ground_state": {"method": "r²SCAN+rVV10", "program": "dft", "energy_above_hull_meV_per_atom": 167, "magnetic_order": "antiferromagnetic", "kind_of_order_is_decided_in_this_method": false}, "notes_on_the_results": {"notes": ["By Löwdin's projections, Cu's d orbitals hold 9.37 electrons, and dxy + dx²−y² − (dxz + dyz)/2 − dz² is −0.54, with z along the axis of Vzz. These counts move charge from anions to cations, so they compare only between sites with like neighbours, and to about 0.03 electron. A positive imbalance makes Vzz more positive, but uneven p orbitals, which aren't counted, often outweigh it.", "The remaining notes are on the crystal's structure and ground state.", "The magnetic order is undecided, since the lowest states are too close to rank with confidence.", "The gap depends on the order: in r²SCAN+rVV10 and on the same k-points, another state, with a net moment of 1.0 μB per formula unit, has a gap that is 0.11 eV narrower."]}, "run_times": {"this_property": ["r²SCAN+rVV10 single point with electric field gradients (78 atoms, 60 k-points, spin-polarised): 3.5 min on 16 vCPUs (Intel Xeon).", "r²SCAN+rVV10 single point (78 atoms, 60 k-points, spin-polarised): 4.9 min on 16 vCPUs (Intel Xeon).", "Together these used 2.3 vCPU-hours."]}}